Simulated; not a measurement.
{"formula": "CaS", "space_group": "Fm-3m", "property": "band gap", "method": {"name": "HSE06, without phonons or spin–orbit coupling, but for the values that name the coupling", "program": "dft", "known_error": "In our tests on 150 semiconductors to which it gave 1 to 4 eV, HSE06 missed the measured gap by 0.3 eV on average, and was up to about 1 eV too narrow in ionic ones."}, "values": {"band_gap_eV": 3.41, "gap_type": "indirect", "valence_top_at": "Γ", "conduction_bottom_at": "X", "least_direct_gap_eV": 4.32, "least_direct_gap_at": "X", "band_gap_with_spin_orbit_eV": 3.38}, "measured": ["The measured band gap is about 4.43 eV, an indirect gap between Γ and X, at an unstated temperature, taken here to be of the form with space group Fm-3m (quoted by Ziati and Ez – Zahraouy, arXiv:2202.06947, 2022).", "A measured gap includes the effects of vibrations and of spin–orbit coupling, which usually narrow it, and an optical one is lower again by the exciton's binding. Where the gap is indirect, a value that isn't said to be direct or indirect may be the lowest direct gap.", "Measured: band gap 4.41 eV.", "Measured: band gap 4.43 eV.", "Measured: band gap 4.52 eV (cubic, single crystal, indirect, optical absorption).", "Measured: smallest direct gap 5.34 eV (NaCl structure, 2 K, at X).", "Measured: smallest direct gap 5.3 eV."], "structure": {"cell": {"a": 5.696}, "sites": [["Ca", "4a", 0, 0, 0], ["S", "4b", 0.5, 0.5, 0.5]], "relaxed_in": "r²SCAN", "starting_structure": "a measured one from the Crystallography Open Database"}, "ground_state": {"method": "r²SCAN", "program": "dft", "energy_above_hull_meV_per_atom": 0, "band_gap_eV": 2.8, "magnetic_order": "none"}, "notes_on_the_results": {"notes": ["The gap with spin–orbit coupling is HSE06's, less the 0.03 eV that the coupling takes from the gap in r²SCAN on this structure."]}, "run_times": {"this_property": ["HSE06 single point (2 atoms, 6×6×6 k-mesh): 2 s on 16 vCPUs (Intel Xeon).", "r²SCAN+SOC single point with band energies (2 atoms, 6×6×6 k-mesh, with a search for the band edges): 6 s on 4 vCPUs (Intel Xeon).", "Together these used 56 vCPU-seconds.", "Of these, the runs added for a study of the band edges with spin–orbit coupling used 24 vCPU-seconds."]}}